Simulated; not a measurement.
{"formula": "Ti2FeNi", "space_group": "Fm-3m", "property": "Bader charges", "method": {"name": "r²SCAN, with Bader's analysis of the density", "program": "our DFT code", "known_error": "In our tests on over 100 crystals, our DFT code's and VASP's mean charges of an element differed by 0.01 e in the median, and by about 0.3 e at most, in perchlorates, where our DFT code's match a calculation with all the electrons."}, "notes": ["A Bader charge is not an oxidation state: in a salt it's usually smaller, and in an alloy it also counts how the atoms share the space.", "Our own script averages the atoms' charges, and gives any maximum of the density on a bond between two like atoms of a non-metal or metalloid to those atoms.", "Electrons between the atoms, as in an electride, count as an atom's unless the density has a maximum there.", "The remaining notes are on the crystal's structure and ground state.", "r²SCAN puts the magnetic metals Cr, Fe and Co too low in energy beside many of their compounds, so one that has been made can seem unstable, most of all where that element is among its competing phases.", "r²SCAN can give a metal moments that are too large, or that the real one lacks, and can choose the wrong order."], "values": {"mean_charges_e": {"Ti": 1.29, "Fe": -1.23, "Ni": -1.35}, "mean_basin_volumes_Å3": {"Ti": 10.0, "Fe": 16.8, "Ni": 16.6}}, "structure": {"cell": {"a": 5.977}, "sites": [["Ti", "8c", 0.25, 0.25, 0.25], ["Fe", "4a", 0, 0, 0], ["Ni", "4b", 0.5, 0.5, 0.5]], "relaxed_in": "r²SCAN", "starting_structure": "a calculated one from the Alexandria database"}, "ground_state": {"method": "r²SCAN", "program": "our DFT code", "energy_above_hull_meV_per_atom": 49, "magnetic_order": "ferromagnetic"}, "run_times": {"this_property": ["Our DFT code, r²SCAN single point with Bader charges (4 atoms, 16×16×16 k-mesh, spin-polarised): 72 s on 4 vCPUs (Intel Xeon)."]}}